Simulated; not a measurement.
{"formula": "CuBO2", "space_group": "I-42d", "property": "infrared spectrum", "method": {"name": "r²SCAN, from the harmonic vibrations at Γ and the Born charges", "program": "dft", "known_error": "In our tests of r²SCAN on 200 measured infrared and Raman lines of 41 crystals, half of the frequencies were within 1.6% and nine in ten within 7%, soft ones worst, but no intensity was compared with a measurement."}, "notes": ["By symmetry, the optical modes are A1 + 3B1, seen in Raman spectra alone; 3B2 + 6E, seen in both Raman and infrared spectra; and 2A2, seen in neither.", "Only a few kinds of bond are examined in naming a mode's motion, so it may also stretch others.", "The lines are at their harmonic, transverse frequencies. Stability away from Γ wasn't calculated. Intensities are areas, averaged over directions and for a mole of the formula as it's written. A relative one has the largest as 100, and is null where symmetry forbids the line. Brackets give the direction of the field that is absorbed. Only the main shares of the kinetic energy are given.", "The remaining notes are on the crystal's structure and ground state.", "r²SCAN binds monovalent Cu in oxides too weakly against divalent Cu and the metal, by about 0.1 eV for each Cu atom in our test against measurement. So it makes Cu₂O unstable against CuO and Cu, though the real one is stable.", "r²SCAN puts Cu's and Ag's filled d levels too high, so such a compound's gap is typically 0.8 to 1.5 eV too narrow, and can close."], "caution": "Some of these results are doubtful; see the notes after them.", "structure": {"cell": {"a": 4.326, "c": 6.856}, "sites": [["Cu", "4a", 0, 0, 0], ["B", "4b", 0, 0, 0.5], ["O", "8d", 0.3694, 0.25, 0.125]], "relaxed_in": "r²SCAN", "starting_structure": "a guess, made by putting other elements into a known structure and scaling its cell"}, "values": {"infrared_active_lines": 9, "strongest_line_cm-1": 885, "its_intensity_km_per_mol": 975, "total_intensity_km_per_mol": 3686, "highest_polar_longitudinal_frequency_cm-1": 1062, "lines": [{"frequency_cm-1": 108, "symmetry": "E (⊥ c)", "relative_intensity": 0, "raman_active": true, "kinetic_energy": "Cu 91%"}, {"frequency_cm-1": 109, "symmetry": "B1", "relative_intensity": null, "raman_active": true, "kinetic_energy": "Cu 100%"}, {"frequency_cm-1": 147, "symmetry": "B2 (∥ c)", "relative_intensity": 5, "raman_active": true, "kinetic_energy": "O 45%, Cu 40%"}, {"frequency_cm-1": 213, "symmetry": "E (⊥ c)", "relative_intensity": 16, "raman_active": true, "kinetic_energy": "O 47%, Cu 40%"}, {"frequency_cm-1": 346, "symmetry": "E (⊥ c)", "relative_intensity": 0, "raman_active": true, "kinetic_energy": "O 90%"}, {"frequency_cm-1": 513, "symmetry": "A2", "relative_intensity": null, "raman_active": false, "kinetic_energy": "O 100%"}, {"frequency_cm-1": 546, "symmetry": "A1", "relative_intensity": null, "raman_active": true, "kinetic_energy": "O 100%"}, {"frequency_cm-1": 604, "symmetry": "B1", "relative_intensity": null, "raman_active": true, "kinetic_energy": "O 100%"}, {"frequency_cm-1": 606, "symmetry": "B2 (∥ c)", "relative_intensity": 41, "raman_active": true, "kinetic_energy": "O 61%, B 39%"}, {"frequency_cm-1": 696, "symmetry": "E (⊥ c)", "relative_intensity": 49, "raman_active": true, "kinetic_energy": "O 61%, B 39%"}, {"frequency_cm-1": 800, "symmetry": "E (⊥ c)", "relative_intensity": 87, "raman_active": true, "kinetic_energy": "O 54%, B 46%", "motion": "stretches B–O"}, {"frequency_cm-1": 804, "symmetry": "B2 (∥ c)", "relative_intensity": 79, "raman_active": true, "kinetic_energy": "O 64%, B 36%", "motion": "stretches B–O"}, {"frequency_cm-1": 879, "symmetry": "B1", "relative_intensity": null, "raman_active": true, "kinetic_energy": "B 99%", "motion": "stretches B–O"}, {"frequency_cm-1": 885, "symmetry": "E (⊥ c)", "relative_intensity": 100, "raman_active": true, "kinetic_energy": "B 91%", "motion": "stretches B–O"}, {"frequency_cm-1": 940, "symmetry": "A2", "relative_intensity": null, "raman_active": false, "kinetic_energy": "O 100%", "motion": "stretches B–O"}]}, "ground_state": {"method": "r²SCAN", "program": "dft", "energy_above_hull_meV_per_atom": 232, "magnetic_order": "none"}, "notes_on_the_results": {"notes": ["The second strongest line, at 800 cm⁻¹, is 87% as strong as the strongest, so a small error could make them change places.", "The Born charges, as means over directions and each element's atoms, are 1.17 for Cu, 2.79 for B and −1.98 for O. A line's dipole needn't follow from the mean Born charges, since their principal values run from −2.70 to −1.55 for O."]}, "run_times": {"this_property": ["r²SCAN DFPT Γ-point phonons, permittivity and Born charges with their ground state (8 atoms, 7×7×7 k-mesh, further k-points of its own for the field's response): 22 s on 16 vCPUs (AMD EPYC)."]}}